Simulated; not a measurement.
{"formula": "MgCd4Te5", "space_group": "R3m", "property": "large polarons", "method": {"name": "r²SCAN+rVV10, by Fröhlich's model and Feynman's solution of it, from the band masses, the Born charges and the vibrations at Γ, with the response to a field in r²SCAN", "program": "dft", "known_error": "In our tests on six simple semiconductors and halides, the electrons' coupling lay within 20% of the value that follows from measurements in five (listed by Devreese, arXiv:cond-mat/0004497) and was half of it in CuCl (whose measured phonon we took from memory), and holes, edges of d or f bands and compounds of Pb, Bi or Po weren't tested."}, "notes": ["Spin–orbit coupling is left out. Where an edge is made of the levels of Te, other than s levels, it can change that carrier's mass severalfold, and the other values change with the mass.", "Masses are in electron masses, at the polar phonons' energy from each band edge, and α is the Fröhlich coupling. The model leaves out short-range forces, which can trap a carrier whatever its α.", "The remaining notes are on the crystal's structure and ground state.", "The gap in r²SCAN+rVV10 is typically 20 to 30% too narrow, by our tests.", "With spin–orbit coupling a gap in r²SCAN+rVV10 is usually too narrow, so it needn't be nearer the real one than the gap without."], "caution": "Some of these results are doubtful; see the notes after them.", "values": {"electron_frohlich_coupling": 0.353, "electron_polaron_binding_meV": 7.9, "electron_polaron_mass_m_e": 0.12, "hole_frohlich_coupling": 0.848, "hole_polaron_binding_meV": 19, "hole_polaron_mass_m_e": 0.84, "mean_longitudinal_polar_phonon_meV": 22}, "structure": {"cell": {"a": 4.601, "c": 56.291}, "sites": [["Mg", "3a", 0, 0, 0], ["Cd", "3a", 0, 0, 0.1998], ["Cd", "3a", 0, 0, 0.399], ["Cd", "3a", 0, 0, 0.6001], ["Cd", "3a", 0, 0, 0.7994], ["Te", "3a", 0, 0, 0.1496], ["Te", "3a", 0, 0, 0.3487], ["Te", "3a", 0, 0, 0.55], ["Te", "3a", 0, 0, 0.7493], ["Te", "3a", 0, 0, 0.9505]], "relaxed_in": "r²SCAN+rVV10", "starting_structure": "a calculated one from the Alexandria database"}, "ground_state": {"method": "r²SCAN+rVV10", "program": "dft", "energy_above_hull_meV_per_atom": 1, "magnetic_order": "none"}, "notes_on_the_results": {"notes": ["ε∞ is 6.87 and ε₀ is 9.70, and 1/ε∞ − 1/ε₀, as a mean over directions, is 0.0425. The longitudinal polar modes that screen most lie between 20 and 33 meV.", "Electrons, at Γ: the conductivity mass is 0.11, and α uses ⟨√m⟩² = 0.11. Summed over the polar modes, α is 0.35, and with a mean phonon of 22 meV the length √(ħ/2mω) is 39.3 Å. The polaron is bound by 7.9 meV, and its mass is 0.12.", "Holes, at Γ: the conductivity mass is 0.70, and α uses ⟨√m⟩² = 0.64, over 2 bands. Summed over the polar modes, α is 0.85, and with a mean phonon of 22 meV the length √(ħ/2mω) is 16.3 Å. The polaron is bound by 19.2 meV, and its mass is 0.84. With the band's anisotropy, the coupling adds to the polaron's mass, to first order, as α = 1.04 would in a round band. By direction and band, the masses run from about 0.091 to 4.0 or more, so one mass stands for them only roughly.", "Each band within 0.12 eV of an edge is calculated out to 0.4 Å⁻¹ from it, and interpolated smoothly between the calculated directions. The conductivity mass is from the carriers' mean squared speed in those bands, by Boltzmann's weights. Their kT is set to two fifths of the phonons' energy, so that a parabolic band's current would be carried at that energy.", "For the coupling and the range of masses, a band is taken as a parabola in each direction, which understates α and the polaron's mass where it flattens further out. Where it doesn't reach the phonons' energy, the parabola is fitted where it comes nearest to that, and is rough. In the coupling, a split-off band counts by its Boltzmann factor at 300 K, or is left out if it's over 0.04 eV away and flat in some direction. A polaron's mass is the conductivity mass times the factor that Feynman's whole solution gives for the ellipsoid that best fits its band.", "With so narrow a calculated gap, ε∞ and a light band's mass can be far off, and the polarons' values with them."]}, "run_times": {"this_property": ["r²SCAN+rVV10 finite-difference Γ-point phonons with their ground state (10 atoms, 100 k-points): 3.6 min on 16 vCPUs (AMD EPYC).", "r²SCAN DFPT permittivity and Born charges with their ground state (10 atoms, 100 k-points, 240-point k-mesh for the field's response in a reduced basis): 3.5 min on 16 vCPUs (AMD EPYC).", "r²SCAN+rVV10 single point with band energies (10 atoms, 25 k-points, bands at 56 k-points): 18 s on 16 vCPUs (AMD EPYC).", "r²SCAN+rVV10 single point with band energies (10 atoms, 25 k-points, bands at 169 k-points): 4.8 min on 4 vCPUs (Intel Xeon).", "Together these used 2.3 vCPU-hours."]}}